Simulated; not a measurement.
{"formula": "Pr3OsO7", "space_group": "Cmcm", "property": "dielectric response", "method": {"name": "r²SCAN finite displacements for the vibrations and the Born charges, by forces and Berry phases, and PBEsol+U (U = 2.5 eV on Os) perturbation theory for the electronic permittivity, at 0 K, in its magnetic order and averaged over that order's domains", "program": "our DFT code", "known_error": "In our tests on magnetic insulators, nearly all with a U, PBEsol's electronic permittivity on its own structures was typically 17% above the measured one (17 crystals, whose mean errors ran from 5 to 40%), and in CrN, where it stood in as it does here, both permittivities were about 35% above those of one measured film, but no tested crystal had 4f in the core or had a moment on a 4d or 5d metal."}, "notes": ["The indices and the reflectance, at normal incidence, hold well below the gap and above the vibrations, and the polarisability is by Clausius and Mossotti's relation. A single permittivity is a mean over directions, and the single index and the reflectance follow from the mean electronic permittivity. The principal indices are listed lowest first, and the birefringence is their spread.", "Tensors have x along a and y in the plane of a and b, and a Born tensor is that of the atom at its site's listed position, with a row for each direction of the field. An element's sites are numbered in the structure's order.", "The listed frequencies are harmonic, at Γ and transverse, with each degenerate set given once, and a negative one is imaginary. Stability away from Γ wasn't calculated.", "The values leave out spin–orbit coupling.", "The remaining notes are on the crystal's structure and ground state.", "Pr is calculated as trivalent, with its 4f electrons held in the core, so their moment and levels are left out. Its PAW file is pslibrary's, regenerated with an added f projector that was set by agreement with VASP.", "Pr's filled 4f level can really lie above the anions' bands, and narrow the gap greatly.", "With spin–orbit coupling a gap in r²SCAN is usually too narrow, so it needn't be nearer the real one than the gap without.", "The ground state's values with spin–orbit coupling are our DFT code's without it, plus the changes that VASP finds in r²SCAN, since our DFT code can't add it with our PAW files that hold 4f electrons in the core.", "The magnetic orders were compared without spin–orbit coupling, which is strong on Os, and can change which is lowest.", "r²SCAN can choose the wrong magnetic order, or give one to a crystal that really has none."], "caution": "Some of these results are doubtful; see the notes after them.", "structure": {"cell": {"a": 11.078, "b": 7.501, "c": 7.592}, "sites": [["Pr", "4a", 0, 0, 0], ["Pr", "8g", 0.2229, 0.3078, 0.25], ["Os", "4b", 0, 0.5, 0], ["O", "4c", 0, 0.4271, 0.25], ["O", "8g", 0.1313, 0.0282, 0.25], ["O", "16h", 0.124, 0.3157, 0.5381]], "relaxed_in": "r²SCAN", "starting_structure": "a calculated one from the Materials Project"}, "values": {"static_permittivity": null, "electronic_permittivity": 5.96, "ionic_permittivity": null, "refractive_index": 2.44, "principal_refractive_indices": [2.385, 2.405, 2.531], "birefringence": 0.146, "reflectance_below_the_gap": 0.175, "electronic_polarisability_Å3_per_formula_unit": 23.5, "static_permittivity_tensor": null, "electronic_permittivity_tensor": [[5.78, 0, 0], [0, 5.69, 0], [0, 0, 6.41]], "born_charges_e": [{"site": "Pr1", "mean": 4.22, "tensor": [[3.6, 0, 0], [0, 4.38, 0.04], [0, 0.33, 4.69]]}, {"site": "Pr2", "mean": 4.29, "tensor": [[4.97, 0.1, 0], [-0.24, 4.04, 0], [0, 0, 3.86]]}, {"site": "Os", "mean": 6.16, "tensor": [[5.61, 0, 0], [0, 6.18, 0.12], [0, -1.19, 6.7]]}, {"site": "O1", "mean": -2.84, "tensor": [[-1.58, 0, 0], [0, -1.35, 0], [0, 0, -5.58]]}, {"site": "O2", "mean": -2.9, "tensor": [[-3.0, -0.05, 0], [0.17, -3.07, 0], [0, 0, -2.63]]}, {"site": "O3", "mean": -2.58, "tensor": [[-2.9, 1.23, -0.15], [1.23, -2.79, 0.12], [-0.32, 0.18, -2.07]]}], "infrared_active_frequencies_cm-1": [-34, -23, 88, 103, 118, 120, 129, 132, 163, 200, 208, 217, 266, 288, 301, 309, 320, 349, 365, 373, 383, 425, 432, 473, 487, 488, 547, 552, 587], "permittivity_that_each_adds": null, "other_optical_frequencies_cm-1": [80, 91, 107, 111, 116, 137, 146, 155, 170, 173, 195, 238, 239, 266, 303, 329, 338, 349, 352, 364, 373, 384, 388, 409, 451, 460, 493, 497, 539, 575, 623, 631, 687, 772], "highest_polar_longitudinal_frequency_cm-1": 673}, "ground_state": {"method": "r²SCAN", "program": "our DFT code", "energy_above_hull_meV_per_atom": 0, "magnetic_order_without_4f_moments": "antiferromagnetic"}, "notes_on_the_results": {"notes": ["Perturbation theory here doesn't take r²SCAN with spin, so the electronic permittivity is PBEsol+U's, on the same structure. HSE06 gave no electronic permittivity. One of its runs stopped before its end. So PBEsol stood in for HSE06, with a U of 2.5 eV on Os. In our tests PBEsol+U's value was 8 to 34% above HSE06's in seven magnets, and 81% in one with a narrow gap, so it doesn't compare well with another crystal's in HSE06.", "The static permittivity is too unsure to count as a result. A vibration at Γ is imaginary, at 34i cm⁻¹, so in r²SCAN the crystal would distort, unless zero-point motion or heat holds it. The ions' response holds only at a minimum. Moving the atoms along the vibration at 34i cm⁻¹ would lower the space group to Cmc2_1. From the electrons and the real vibrations alone, the static permittivity would be 20.7 along a, 24.0 along b and 20.2 along c, with a mean of 21.6. That leaves out a polar vibration that came out imaginary or at zero, so a real crystal's value may be far higher for a field along that vibration's dipole.", "The lowest optical vibration's kinetic energy is 95% Pr, and the highest one's 100% O.", "By site, the lowest vibration's kinetic energy is 95% Pr1.", "With so narrow a gap the electronic permittivity can be far off.", "The structure's symmetry forbids piezoelectricity.", "A comparison in PBEsol, with a U of 2.5 eV on Os, on the crystal relaxed again, gave no result. One of its runs stopped before its end. That relaxation, and any run in PBEsol with phonons or Berry phases, count in this record's times, but not in its values.", "The remaining notes are on the crystal's structure and ground state.", "The ground state's band edges weren't searched for again with spin–orbit coupling, so its gap with that may be too wide.", "Without a U, the gap in r²SCAN of a compound with moments on an open d shell can be several times too narrow."]}, "run_times": {"this_property": ["Our DFT code, r²SCAN finite-difference Γ-point phonons with their ground state, 2 runs (44 atoms, spin-polarised): 85 min (36 k-points) and 7.7 h (144 k-points) on 16 vCPUs (Intel Xeon).", "Our DFT code, r²SCAN single point with Berry-phase polarisation, 39 runs (44 atoms, 90 k-points, spin-polarised): 89 s to 4.6 min each on 16 vCPUs, summing to 1.9 h.", "Our DFT code, HSE06 single point (44 atoms, 18 k-points, spin-polarised): 23 min on 16 vCPUs (Intel Xeon).", "Our DFT code, HSE06 DFPT permittivity and Born charges with their ground state, unfinished (44 atoms, 18 k-points, spin-polarised): 10 h on 32 vCPUs (Intel Xeon).", "Our DFT code, PBEsol+U single point, 3 runs (44 atoms, spin-polarised): from 17 s (18 k-points) to 46 s (75 k-points) on 16 vCPUs, summing to 1.8 min.", "Our DFT code, PBEsol+U single point with band energies, 5 runs (44 atoms, 75 k-points, spin-polarised): from 54 s (bands at 10 k-points) to 3.5 min (bands at 67 k-points) on 16 vCPUs, summing to 9.4 min.", "Our DFT code, PBEsol+U DFPT permittivity and Born charges with their ground state (44 atoms, 36 k-points, 240-point k-mesh for the field's response in a reduced basis, spin-polarised): 31 min on 32 vCPUs (Intel Xeon).", "Our DFT code, PBEsol+U relaxation (44 atoms, 18 k-points, spin-polarised, 7 steps): 2.0 min on 16 vCPUs (AMD EPYC).", "Our DFT code, PBEsol+U DFPT Γ-point phonons, permittivity and Born charges with their ground state, unfinished (44 atoms, 40 k-points, spin-polarised): 2.9 h on 16 vCPUs (Intel Xeon).", "Together these used 568 vCPU-hours."]}}